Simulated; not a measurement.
{"material": "amorphous Bi₆₉Si₁₆Nb₁₅ oxide", "nominal_atomic_percent": {"Bi": 25.27, "Nb": 5.49, "O": 63.37, "Si": 5.86}, "how_its_cells_were_made": "The learned potential PET-MAD-S 1.6 cooled 6 melts of about 101 atoms (starting temperature 3400 to 4200 K) at 76 to 93 K/ps, with its pressure corrected to DFT's, to 45% of their starting temperature, and then to 300 K in a few ps. VASP, in r²SCAN+rVV10 without spin, then relaxed each glass's atoms and volume at 0 K. Springs kept the hot anions from pairing. So fast a quench leaves more disorder than a real glass has, and the composition may really crystallise or unmix.", "cell": "Number 5 of 6. One cell's values scatter about the glass's.", "atoms_in_the_cell": {"Bi": 26, "Nb": 6, "O": 66, "Si": 6}, "structure": {"method": "A learned potential's quench, last relaxed in r²SCAN+rVV10 by our DFT code.", "cubic_cell_side_angstrom": 11.971, "positions_angstrom": {"Bi": [[3.85, 8.59, 8.88], [11.56, 9.13, 2.93], [4.95, 1.77, 5.31], [7.8, 11.2, 10.16], [10.94, 4.14, 6.71], [11.97, 1.46, 4.73], [2.4, 2.99, 7.3], [11.76, 0.8, 8.84], [5.48, 11.27, 0.8], [8.5, 4.66, 1.65], [2.99, 10.11, 4.05], [1.76, 5.36, 10.07], [10.8, 10.81, 11.86], [8.97, 6.53, 4.64], [5.86, 7.55, 3.36], [3.22, 8.14, 0.58], [6.86, 7.77, 11.36], [0.59, 9.25, 9.44], [8.71, 4.4, 9.71], [9.05, 1.33, 2.63], [6.75, 7.4, 7.09], [8.51, 0.79, 6.61], [4.08, 1.06, 9.43], [10.34, 9.55, 6.37], [3.54, 4.87, 3.62], [1.22, 6.87, 6.66]], "Nb": [[11.55, 6.87, 0.29], [11.95, 5.3, 3.58], [2.14, 11.84, 1.32], [6.82, 10.57, 4.5], [9.9, 7.45, 8.98], [4.95, 5.11, 9.56]], "O": [[0.29, 11.45, 1.32], [10.33, 9.27, 9.49], [1.78, 5.85, 4.14], [2.34, 6.88, 8.63], [10.25, 5.58, 0.42], [11.89, 2.83, 0.07], [2.47, 9.81, 1.65], [5.72, 9.34, 7.31], [6.99, 8.15, 5.06], [5.97, 0.01, 10.88], [0.43, 11.06, 10.5], [3.3, 11.94, 11.87], [0.01, 3.57, 4.76], [3.34, 4.03, 8.99], [0.65, 10.97, 7.82], [6.61, 2.91, 5.85], [9.82, 10.21, 2.2], [8.28, 10.72, 5.73], [1.78, 1.79, 1.59], [11.5, 7.88, 7.53], [5.05, 9.83, 4.06], [11.71, 6.94, 2.48], [11.46, 7.07, 10.31], [7.02, 0.17, 3.65], [8.05, 3.06, 2.99], [0.77, 4.89, 7.54], [7.52, 6.27, 3.05], [3.08, 11.92, 3.0], [10.36, 3.1, 9.94], [0.46, 9.91, 5.43], [3.67, 5.79, 10.89], [5.71, 11.58, 5.99], [4.32, 11.17, 8.42], [2.33, 9.11, 7.15], [4.67, 6.3, 4.62], [2.55, 11.43, 5.78], [8.46, 8.42, 0.7], [4.34, 1.85, 7.32], [9.24, 2.82, 0.48], [8.82, 8.0, 7.37], [2.69, 8.89, 10.73], [1.33, 6.33, 0.19], [7.73, 10.95, 0.74], [6.16, 4.36, 10.6], [10.33, 0.84, 11.15], [9.87, 1.17, 4.77], [11.61, 8.75, 0.62], [5.8, 4.69, 7.79], [2.07, 1.42, 8.85], [8.46, 6.97, 10.03], [11.93, 2.03, 6.91], [6.94, 9.33, 10.03], [10.14, 8.56, 4.47], [9.95, 11.95, 7.82], [11.34, 5.96, 5.34], [9.99, 5.05, 3.21], [10.05, 5.55, 8.46], [3.54, 3.5, 5.17], [5.18, 9.19, 0.4], [0.72, 4.14, 2.22], [7.75, 5.34, 6.21], [8.11, 3.33, 7.94], [6.94, 11.68, 8.21], [5.44, 6.97, 9.3], [7.4, 9.51, 2.92], [11.26, 1.97, 2.55]], "Si": [[10.43, 2.42, 11.43], [5.66, 10.94, 7.5], [7.02, 4.06, 6.92], [1.54, 10.43, 6.56], [0.42, 2.66, 1.6], [8.36, 9.73, 1.63]]}}, "density": {"method": "The volume that VASP's r²SCAN+rVV10 gave after the learned potential's quench.", "known_error": "It was 4% from the measured density (root mean square) in 45 oxide glasses and dense films.", "g_per_cm3": 6.98}, "thermal_conductivity": {"method": "Calculated by the harmonic theory of Allen and Feldman, in r²SCAN+rVV10 without spin, by our plane-wave PAW DFT code. That relaxed the cell's atoms again at its volume, to 0.003 eV/Å, and found its force constants by perturbation theory, at 500 eV and Γ. They were interpolated to 4×4×4 wavevectors, with the long-ranged forces of the Born charges. A mode's diffusivity sums its couplings to the others by the heat flux, and we gave that sum's delta function a Gaussian's standard deviation of 0.86 meV, which is four spacings of the lower half of the modes. The modes have Bose–Einstein statistics, and the structure is frozen at every temperature. Anharmonicity, the long free paths of sound waves, any electrons' heat and a film's interfaces are left out.", "known_error": "It usually reads low, and it failed its check on films. For about 55 bulk oxide glasses at room temperature, it gave a median 0.8 of the measured value, and 0.65 to 1.1 for eight in ten. About a quarter of those were measured as diffusivities, which we multiplied by our own heat capacities. For 19 oxide and nitride films the median was 0.8 too, but that range was 0.5 to 1.6, and it predicted the changes between one laboratory's films no better than assuming none. In–Zn and In–Ga–Zn oxides read 0.45 to 0.75, and no oxide of Hf or Zr could be checked. Other temperatures are nearly unchecked, and the cold values can be much lower still, as Si₃N₄'s was at 100 K.", "at_300_k_w_per_m_k": 0.494, "along_x_y_and_z_at_300_k_w_per_m_k": [0.525, 0.461, 0.498], "by_temperature_w_per_m_k": {"100 K": 0.284, "150 K": 0.367, "200 K": 0.425, "250 K": 0.465, "300 K": 0.494, "400 K": 0.53, "500 K": 0.551, "600 K": 0.563}}, "dielectric_response": {"method": "Perturbation theory in r²SCAN+rVV10 by our DFT code, on a shifted 2×2×2 mesh, with the ions' part from the harmonic modes at Γ. One soft mode can dominate that part in a cell.", "known_error": "These weren't themselves checked against measurements. In 356 oxide cells both constants were a median 2% above those of a method in VASP, whose static constant erred by about 25% against measured oxides. That one was 1.6 to 1.8 times too high for five of nine films with much La or Zr, and only 0.4 to 0.6 of the four highest measured constants, those of Nb₂O₅, SrTa₂O₆, LaLuO₃ and a bismuth borate.", "electronic_dielectric_constant": 4.53, "static_dielectric_constant": 26.6, "mean_born_charges_e": {"Bi": 3.99, "Nb": 5.84, "O": -2.43, "Si": 3.59}}, "run_times": ["r²SCAN+rVV10 relaxation, perturbation theory with a field and Allen–Feldman sums in our DFT code (104 atoms): 906 s on 16 vCPUs (AMD EPYC)."]}